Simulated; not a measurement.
{"formula": "Zr3Co", "space_group": "Cmcm", "property": "magnetic ground state among collinear orders", "method": {"name": "r²SCAN", "program": "dft", "known_error": "On metals of V to Ni other than oxides and halides in our tests, it told rightly whether a magnet has a net moment or is an antiferromagnet in 82 of 96, made strong magnets' net moments 14% too large on average, and gave moments to 13 of 22 that have no magnetic order."}, "notes": ["The moments are spins alone, and a site's is that within a sphere whose radius is about 0.4 of its atom's shortest bond.", "r²SCAN puts the magnetic metals Cr, Fe and Co too low in energy beside many of their compounds, so one that has been made can seem unstable, most of all where that element is among its competing phases.", "r²SCAN can give a metal moments that are too large, or that the real one lacks, and can choose the wrong order."], "caution": "Some of these results are doubtful; see the notes after them.", "values": {"magnetic_order": "antiferromagnetic", "kind_of_order_is_decided_in_this_method": true, "net_moment_μB_per_formula_unit": 0.0, "site_moments_μB": {"Co": [0.86, -0.86]}, "list_of_orders": [{"order": "the ground state's order (spins opposed in none of the Co–Co pairs at 4.90 Å and all at 5.64 Å)", "energy_meV_per_magnetic_atom": -16.0}, {"order": "parallel spins", "energy_meV_per_magnetic_atom": 0}, {"order": "spins opposed in all of the Co–Co pairs at 4.90 Å and all at 5.64 Å (0.4 μB on Co)", "energy_meV_per_magnetic_atom": 19.4}, {"order": "spins opposed in all of the Co–Co pairs at 4.90 Å and none at 5.64 Å (0.6 μB on Co)", "energy_meV_per_magnetic_atom": 22}]}, "structure": {"cell": {"a": 3.201, "b": 10.822, "c": 9.206}, "sites": [["Zr", "4c", 0, 0.0831, 0.25], ["Zr", "8f", 0, 0.3666, 0.0557], ["Co", "4c", 0, 0.7746, 0.25]], "relaxed_in": "r²SCAN", "starting_structure": "a measured one from the Crystallography Open Database"}, "ground_state": {"method": "r²SCAN", "program": "dft", "energy_above_hull_meV_per_atom": 24}, "notes_on_the_results": {"notes": ["By their coarse meshes of k-points, the list's energies can be several meV off.", "Learned potentials relaxed some other structures of this formula and put them higher, and DFT didn't calculate them, so one may still be lower.", "Spins are parallel out to 4.90 Å, and opposed in all of the Co–Co pairs at 5.64 Å and in none at 6.40 Å. The spins form alternating (010) layers, 5.4 Å apart.", "This is the lowest state found from 17 collinear starts. The list's distances and energies, per Co, are from rougher runs with fewer k-points, on one structure close to the final one. With the two compared states relaxed and with the full k-points, this state lies 13.9 meV per Co below the state without moments."]}}